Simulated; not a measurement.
{"film": "TaN", "face": "ε-TaN(10-11)", "precursor": "TaCp(CO)4", "co_reactants": ["H2", "NH3"], "abbreviations": {"CpH": "cyclopentadiene, C5H6", "Cp": "cyclopentadienyl, C5H5"}, "about": "A calculated cycle of thermal atomic layer deposition (ALD), in growth on one face of the film itself, so it says nothing of nucleation on another material. Its values are calculated, and use a measurement only where they say so. The precursor and the process may never have been tried, and volatility wasn't calculated. * marks an adsorbed species, (g) a gas and (s) a solid. Formulas show which atoms are joined, and no multiple bonds.", "caveat": "In rev-vdW-DF2's tests of this slab with Cl, CO and an adatom, a finer k-mesh than the energies' moved an energy of adsorption by up to 0.02 eV (0.7%), a wider cell (where the site was the same) by 0.006 eV (0.3%), and more held layers by 0.03 eV (1.1%), where the percentages are of those energies' mean size. Vibrations are taken on a rigid slab, so by the reduced mass the stretch of a bond to one of its N, other than H's, can be a quarter or more too low. The film is taken to be this form of the crystal, though it may grow in another, or be amorphous.", "series": ["Thermal ALD on ε-TaN(10-11) with H2 and then NH3, in which the metal's precursor changes", "Thermal ALD on ε-TaN(10-11) from TaCp(CO)4, in which the co-reactant changes", "Thermal ALD from TaCp(CO)4 and H2 and then NH3, in which the film or its face changes"], "conditions": "TaCp(CO)4 at 10 Pa for 2 s, then H2 at 100 Pa for 10 s, then NH3 at 100 Pa for 10 s, each followed by 5 s in vacuum.", "method": {"slab": "The slab was cut from the crystal at rev-vdW-DF2's lattice (a = 5.210, c = 2.913 Å), and is 9.2 Å thick, with its lowest 58% of atoms held and N outermost. In rev-vdW-DF2 it had the lowest surface energy of 12 endings with the film's own formula, of 4 low-index faces that aren't polar, each in its smallest cell.", "dft": "Plane-wave PAW DFT in our DFT code. Each adsorbed fragment and each step was calculated alone on a slab about 11 to 14 Å wide. Learned potentials proposed poses and paths, and rev-vdW-DF2 gave the structures and the adsorbates' harmonic vibrations. r²SCAN+rVV10, optB88-vdW and RPBE are single points on those. optB88-vdW is close kin to rev-vdW-DF2, so their agreement shows little. RPBE has no dispersion, and can leave a molecule unbound on those structures, which acts as a false barrier to its landing, so its kinetics means little for bulky precursors.", "network": "The steps were listed by rule: the loss of each ligand, the scissions of small fragments, chosen transfers of H and of ligands, and the ways to volatile products. A step outside that list may be faster. A metal complex or silane that any of our cycles doses is taken only in the pose in which it lands, even where a step makes it on the face. Some have a form that is lower by 0.2 to about 2 eV, so such a step can be far too slow. A larger ligand breaks down only by the one or two routes that a rough search with the learned potential PET-MAD found easiest, and takes H in one order. That choice matters: for one Ru precursor, adding other cycles' carbon fragments cut the growth 7 to 600 times, and the precursor's own deposition thousands of times. On a nitride the metal can also take one NH3, or a fragment of it, which may have fewer H as ligands leave. It keeps that while its other ligands leave in one assumed order. The metal and its N then join a nitride as at a kink, bare or with one adsorbed O, or in the further run with one halogen, and nitrides can grow in every run. No N bridges two adsorbed metal atoms, and the slab's own N can be bonded to, but leaves only by way of the solid. An amine or a hydrazine gives the metal N only by breaking on the face. For crowding, species with only N, H and the metal count as a co-reactant's, whichever reactant brought their N.", "rates": "Harmonic transition-state theory, on the adsorbates' own modes less a saddle's lowest, with those under 50 cm⁻¹ raised to that, and ideal gases with their full entropy. There's no tunnelling, and equivalent paths count once. Diffusion and a molecule's landing in its adsorbed state are assumed to have no barrier. An atom joins or leaves a solid, with no barrier, as a bare adatom. On a flat face a lone one usually lies well above the solid, so the last ligand may leave more easily at a real step or island. A metal atom can also do so with one of the face's O, as at a kink, and in a further run with one halogen. Either can give etching, which may or may not be real. Where DFT's layers of a compound film's own elements, or of Al or Zn, gather into islands, atoms also pass straight between those and the solids, which can speed etching as well as growth, though a step's values are a lone adatom's. Other atoms first have to leave theirs.", "simulation": "Our own mean-field rate equations, with 15 sites a nm² and nothing fitted to measurements, ran from the clean face for up to 100 cycles. Residues can go on building up for thousands, so even a growth that isn't marked as still changing may later fall, or stop. By-products never return, one with a metal, Si or B but no C or H leaves no faster than its vapour pressure in that functional allows (where it isn't also a reactant, and the calculated solids and 100 Pa of O2 can make it up; RPBE's is often many powers of ten above the others', and can give false etching), and the face keeps its structure. In a cycle, residues stay on top and block the face, and a solid that their chemical potentials favour is only noted. The precursor was also run by itself, on the steps that all its cycles on this face share, and once more with its metal's carbides, nitrides, oxides and phosphides free to grow and one atomic layer of the film within reach. Any carbon of its own can also become graphite, with no barrier, in a third such run, and in no other. In those three its own O, and its N except on a nitride, are crowded as its other fragments are. No other solid has a surface of its own, so the model can miss the growth of an oxide that ends a real window. The cycles ended sooner only where they repeated exactly, or were very slow to integrate. Any others are marked as still changing if their deposit varied by over 5% plus 0.005 atoms a nm² in the last 30, unless they swing. A swing's mean can depend on the time steps. The metal and each calculated compound of the film's two elements can grow, with no barrier to nucleation or to mixing, though a bare metal atom reaches a compound only through its pure solid, and one atomic layer of the earlier film can react in each cycle, or in the whole of a reactant's run by itself. Many windows rest on that depth. Bare foreign adatoms that are under 1e-20 a site name no solid, unless the face also holds islands of them, or bare carbon chains.", "crowding": "A fragment's binding weakens as in DFT's layers of it, or of one with the same two or more atoms other than H, and steeply beyond the densest, which a small cell can make too sharp for a large ligand. Any other, and NH3, is raised by the layer's spreading pressure times its van der Waals footprint, and if it's volatile by at most its binding. Any attraction in DFT's layers is left out, unless single atoms gather into islands. A gas with a calculated vapour pressure counts as volatile above 1e-4 Pa, a sharp switch that can itself start or stop the growth. Only this cycle's own layers lend their curves, so another cycle on this face may crowd the same fragment differently. A molecule that may lie on top of the layer takes almost no room, so one that evaporates slowly can pile up past a layer. A metal complex's saddle is raised as its reactants are, and any other by the mean of its two sides. There are no hydrogen bonds between unlike species, so NH3 and H2O are hindered too much. In 5678 of our rev-vdW-DF2 calculations of a fragment or a saddle in a layer of another, made after this rule was chosen, the mean rise was 0.52 eV, and 0.80 eV by this rule, whose mean error was 0.50 eV (77% of the rises' mean size). 40% of those layers were of O, CO, Cl or F, and 75% on pure metals. A full layer can jam, since a step's products need their whole size in it, which can give a false lack of growth. Growth can be very sensitive to those sizes: making one residue 7% smaller cut one cycle's a hundredfold, and giving fragments that differ only in H their own sizes, in place of one, moved some onsets by over 200 K, in several functionals alike. The model also assumes that H crowds only H, that bare metal atoms crowd only each other, that a co-reactant's own O, N, halogen, Si, B, Al or Zn species crowd only each other (but for O beside a halide or oxide precursor), and that all the rest crowd each other. In DFT's layers those groups do crowd each other. The assumption stands in for a real layer's defects and for reactions on top of it, so the groups' amounts can add up to more than a real face holds. One further run has a single group. Where a layer was calculated in two cells, and its lone fragment binds more strongly in the wider one than in the narrower, that gain is left out, as is any smaller repulsion."}, "checks_against_measurements": ["This model missed our pass mark against published processes (70% of each outcome right, and temperatures within 50 K, better than guessing their median and 75% in order). So did an earlier version, whose cases guided its changes. It ran at its own doses, on flat faces, and is fitted to no case, but wasn't built blind to any. Growth counted, self-limited or not, at any temperature that the paper tried, unless one foreign solid stayed favoured. The figures are rev-vdW-DF2's. Its new cases are too few for a pass. Of 6 processes that grew the metal, it grew it in 3, but all of those are just old cases with one more dose. In 6 that grew an oxide or a nitride, it grew no metal, but nothing else either. For 7 precursors, its temperatures of decomposition were a mean 219 K from the published ones (42% of the absolute temperature; +162 K with its sign), or 120 K (23%; +40 K) if their carbon can become graphite, against 85 K for guessing their median. Many of the published ones are only upper bounds, and one is disputed. On the old cases, which are no test of the changes, it grew the metal in 19 of the 24 that did (RPBE in 4, and rev-vdW-DF2 in 2 if every adsorbate crowds every other), and wrongly in 3 of the 11 that didn't. It was off by 78 K (16%; +58 K) in 18 lowest reported temperatures of growth, against 47 K for guessing, and by 267 K (50%; +255 K) in 8 of decomposition, or 126 K (24%; +37 K) with graphite, against 86 K. Temperatures outside 50 to 650 °C count as those ends, and without graphite 9 of the 15 precursors didn't decompose below 650 °C. Most of the processes that grew the metal burn the ligands of Ru, Rh or Ir, and none confirms the model's growth from a chloride, or of a silicide or an aluminide.", "The model also missed our pass mark on published processes for Co, Cu, Ni, Pt, W and four nitrides, with no silicide or aluminide among them. They were listed beforehand, but the model was then changed after runs on closely related cycles, and a few weren't calculated. In rev-vdW-DF2 it grew the metal in 13 of 15 that did (7 if every adsorbate crowds every other, and 4 in RPBE), though two of those were only a Cu precursor's own decomposition. The count stayed at 13 until more of nitrogen's steps were added, which made it 14, but that came after these results had been seen, so the gain is no test. It grew the metal in just 2 of 12 more that had been set aside as poorer tests. It grew a conducting nitride in 2 of 10 that did, and only from 450 °C. Of 28 that gave an oxide, another nitride or nothing, it wrongly grew the conductor in 11 (4 with that crowding), and nothing in 14. With O₂ or O₃ as the only co-reactant, all 12 processes of Co, Cu, Ni and W really gave oxides, but it gave the metal in 7. It was off by a mean 122 K (23% of the absolute temperature; +89 K with its sign) in 11 lowest reported temperatures of growth, most of all on the nitrides, against 79 K for guessing their median. In 11 temperatures of decomposition, many only bounds and none on Cu or Ni, it was off by 264 K (51%; +264 K), or 135 K (26%; +84 K) with graphite, against 66 K. Those figures count as 650 °C the 2 that didn't grow below that, and the 7 that didn't decompose (1 with graphite).", "Against the tabulated enthalpies of 26 whole reactions of 12 precursors (halides, carbonyls and RuO₄), for each molecule of precursor, the mean absolute error was 1.57 eV (47% of the mean size) in rev-vdW-DF2, 1.59 (47%) in r²SCAN+rVV10, 1.94 (57%) in optB88-vdW and 1.76 (52%) in RPBE. Every one was too far uphill in every method, so the methods' spread doesn't show this error. VASP repeated three of them in all but RPBE, and was a further 0.05 to 0.36 eV uphill (2% to 13% of the error). In rev-vdW-DF2, 93 differences between them of over 0.3 eV (5.1 on average) were 15% off, and 95% had the right sign. So rev-vdW-DF2 missed our pass mark (0.5 eV and 15%). For 3 that burn two precursors' ligands, the mean absolute error was 5.53 eV (8.9% of the mean size) in rev-vdW-DF2, 4.46 (7.1%) in r²SCAN+rVV10, 5.67 (9.1%) in optB88-vdW and 4.88 (7.8%) in RPBE. So rev-vdW-DF2 missed our pass mark (the same).", "Against 15 barriers of small molecules on Ru, Rh, Ir and NiAl, derived from measurements (three are those of functionals that match molecular beams, one of them RPBE), the mean absolute error was 0.41 eV (46% of the mean size) in rev-vdW-DF2, 0.50 (55%) in r²SCAN+rVV10, 0.35 (39%) in optB88-vdW and 0.16 (18%) in RPBE. On average rev-vdW-DF2 put the 7 from the gas 0.56 eV (77%) too low, the 5 splittings on the surface 0.29 eV (31%) too low and the 3 recombinations 0.28 eV (22%) too high. In rev-vdW-DF2, 29 differences between them of over 0.2 eV (0.87 on average) were 58% off, and 86% had the right sign. So rev-vdW-DF2 missed our pass mark (0.2 eV and 25%, with differences under 50% off and 85% right in sign). RPBE met it. Trends between faces are barely tested. No measured case had a halogen, a precursor or a large ligand, or was on Mo or a silicide.", "Against 9 binding energies of H, O and small molecules on Ru, Rh and Ir, derived from measurements, the mean absolute error was 0.33 eV (29% of the mean size) in rev-vdW-DF2, 0.49 (43%) in r²SCAN+rVV10, 0.33 (29%) in optB88-vdW and 0.29 (25%) in RPBE. In rev-vdW-DF2, all of them were too strong. RPBE's error is mostly that of NH₃ and two alkanes, which it binds too weakly or not at all. In rev-vdW-DF2, 7 differences between them of over 0.2 eV (0.61 on average) were 25% off, and 100% had the right sign. So rev-vdW-DF2 missed our pass mark (0.2 eV and 25%, with differences under 50% off and 85% right in sign). Trends between faces are barely tested. No measured case had a halogen, a precursor or a large ligand, or was on Mo or a compound."], "this_network": {"fragments": 96, "steps": {"with a saddle": 156, "with no saddle on their lowest proposed path": 4, "with an estimated top": 4, "dropped, since a fragment of theirs falls apart by itself": 2}, "layers": 19}, "how_steps_are_given": "Each functional's list is the reaction energy and the barrier (electronic, in eV), and log10 of the rate constant per second at 200, 300 and 400 °C. All are for the bare face, and count from reactants that lie apart, so crowding changes them. A rate is the constant times each reactant's coverage, and a landing's is for one site at its dose's pressure. The bonds and the prefactor are rev-vdW-DF2's, and the prefactor goes with the electronic barrier at 300 °C. The lists of fastest steps rank only scissions, chosen transfers and desorption, and not additions or most other reverse steps, which may be faster.", "cycle": {"simulation": "rev-vdW-DF2's at 500 °C", "outcome": "self-limited growth; a dose converts or removes nearly all of the main solid within reach, so the amounts may depend on that assumed depth", "its last cycle's balance for each Ta atom, to two figures, without traces but with side reactions, which an endless supply of gas can make huge": "TaCp(CO)4(g) + 710000 NH3(g) → 0.0096 Ta5N6(s) + 0.94 TaN(s) + 0.13 CpH(g) + 0.87 CH3CCH(g) + 0.87 C2H2(g) + 4 CO(g) + 1.1e+06 H2(g) + 360000 N2(g)", "route": "One closed route along that cycle's net flows, for one unit of TaN. Others run beside it, so its net reaction needn't be the balance. On balance this route takes up no H2.", "net": {"reaction": "TaCp(CO)4(g) + NH3(g) → TaN(s) + CH3CCH(g) + C2H2(g) + 4 CO(g) + H2(g)", "electronic energy, and free energy at 200, 300 and 400 °C with each gas at 1 bar, in eV": {"rev-vdW-DF2": [5.58, 1.48, 0.75, 0.03], "r²SCAN+rVV10": [5.83, 1.74, 1.01, 0.28], "optB88-vdW": [5.32, 1.23, 0.5], "RPBE": [5.21, 1.12, 0.39, -0.34]}}, "doses": [{"dose": "TaCp(CO)4", "sum": "TaCp(CO)4(g) → Ta(cyclo[CCHCHCHCH])* + 4 CO(g) + 1/2 H2(g)", "steps": [{"step": "TaCp(CO)4(g) → TaCp(CO)4*", "rev-vdW-DF2": [-3.77, 0.0, 3.6, 3.6, 3.6], "r²SCAN+rVV10": [-4.39, 0.0, 3.6, 3.6, 3.6], "optB88-vdW": [-3.9, 0.0, 3.6, 3.6, 3.6], "RPBE": [-1.18, 0.0, 3.6, 3.6, 3.6]}, {"step": "TaCp(CO)4* → TaCp(CO)3* + CO*", "rev-vdW-DF2": [-2.38, 0.51, 8.3, 9.3, 10.0], "r²SCAN+rVV10": [-2.57, 0.6, 7.4, 8.6, 9.4], "optB88-vdW": [-2.19, 0.46, 8.8, 9.8, 10.4], "RPBE": [-1.7, 0.33, 10.3, 11.0, 11.4], "bonds_at_the_saddle": "Ta–C 2.82 Å", "log10_prefactor": 13.8}, {"step": "TaCp(CO)3* → TaCp(CO)2* + CO*", "rev-vdW-DF2": [-0.35, 10.4, 10.9, 11.3], "r²SCAN+rVV10": [-0.3, 0.37, 8.9, 9.6, 10.2], "optB88-vdW": [-0.37, 0.24, 10.4, 10.9, 11.2], "RPBE": [-0.55, 0.11, 11.7, 11.9, 12.1], "bonds_at_the_saddle": "Ta–C 3.56 Å", "log10_prefactor": 12.9}, {"step": "TaCp(CO)2* → TaCp(CO)* + CO*", "rev-vdW-DF2": [-0.47, 0.04, 12.3, 12.4, 12.4], "r²SCAN+rVV10": [-0.52, 0.07, 12.0, 12.1, 12.2], "optB88-vdW": [-0.46, 0.04, 12.4, 12.4, 12.5], "RPBE": [-0.33, 0.0, 12.9, 12.9, 12.9], "bonds_at_the_saddle": "Ta–C 2.68 Å", "log10_prefactor": 12.8}, {"step": "TaCp(CO)* + N* → TaCpN(CO)*", "note": "Its lowest proposed path had no saddle. Any further barrier is the height of a pose on that path over the lowest one.", "rev-vdW-DF2": [0.34, 0.34, 9.3, 10.1, 10.6], "r²SCAN+rVV10": [0.33, 0.33, 9.5, 10.2, 10.7], "optB88-vdW": [0.36, 0.36, 9.1, 9.9, 10.5], "RPBE": [0.33, 0.33, 8.9, 9.5, 9.8], "log10_prefactor": 13.1}, {"step": "TaCpN(CO)* → TaCpN* + CO*", "rev-vdW-DF2": [0.02, 0.59, 6.9, 7.9, 8.7], "r²SCAN+rVV10": [0.11, 0.68, 5.9, 7.2, 8.0], "optB88-vdW": [0.07, 0.56, 7.2, 8.2, 8.9], "RPBE": [0.26, 0.6, 6.7, 7.8, 8.6], "bonds_at_the_saddle": "Ta–C 3.38 Å", "log10_prefactor": 13.1}, {"step": "TaCpN* → Ta(Cp)* + N*", "rev-vdW-DF2": [0.71, 1.06, 1.7, 3.6, 5.0], "r²SCAN+rVV10": [0.7, 1.09, 1.4, 3.4, 4.8], "optB88-vdW": [0.66, 1.0, 2.4, 4.2, 5.5], "RPBE": [0.54, 0.93, 3.1, 4.8, 6.0], "bonds_at_the_saddle": "Ta–N 3.50 Å", "log10_prefactor": 13.0}, {"step": "Ta(Cp)* → Ta(cyclo[CCHCHCHCH])* + H*", "rev-vdW-DF2": [-0.44, 0.62, 7.0, 8.0, 8.7], "r²SCAN+rVV10": [-0.5, 0.66, 6.6, 7.7, 8.4], "optB88-vdW": [-0.4, 0.68, 6.4, 7.5, 8.3], "RPBE": [-0.2, 0.75, 5.7, 6.9, 7.7], "bonds_at_the_saddle": "C–H 1.51 Å", "log10_prefactor": 13.5}, {"step": "CO* → CO(g)", "times": "4", "rev-vdW-DF2": [1.96, 1.96, -3.5, 0.1, 2.5], "r²SCAN+rVV10": [2.15, 2.15, -5.5, -1.6, 1.1], "optB88-vdW": [1.94, 1.94, -3.2, 0.3, 2.7], "RPBE": [1.22, 1.22, 4.4, 6.6, 8.1], "log10_prefactor": 17.3}, {"step": "2 H* → H2(g)", "times": "1/2", "note": "No minimum was found for H2*, whose pieces stand for it.", "rev-vdW-DF2": [1.92, 1.92, -4.5, -1.0, 1.4], "r²SCAN+rVV10": [2.09, 2.09, -6.3, -2.5, 0.2], "optB88-vdW": [1.9, 1.9, -4.3, -0.9, 1.6], "RPBE": [1.61, 1.61, -1.2, 1.7, 3.8], "log10_prefactor": 15.9}]}, {"dose": "H2", "sum": "Ta(cyclo[CCHCHCHCH])* + H2(g) + N* → TaN(s) + CH3CCH(g) + C2H2(g)", "steps": [{"step": "Ta(cyclo[CCHCHCHCH])* → Ta* + cyclo[CCHCHCHCH]*", "rev-vdW-DF2": [0.98, 2.51, -12.8, -8.2, -4.9], "r²SCAN+rVV10": [1.06, 2.64, -14.2, -9.4, -5.9], "optB88-vdW": [0.93, 2.4, -11.6, -7.2, -4.1], "RPBE": [1.26, 2.61, -13.9, -9.1, -5.7], "bonds_at_the_saddle": "Ta–C 3.62 Å", "log10_prefactor": 13.9}, {"step": "cyclo[CCHCHCHCH]* → cyclo[CCHCCHCH]* + H*", "rev-vdW-DF2": [0.22, 1.66, -2.9, -0.2, 1.7], "r²SCAN+rVV10": [1.83, -4.7, -1.6, 0.5], "optB88-vdW": [0.24, 1.8, -4.3, -1.4, 0.8], "RPBE": [0.44, 1.89, -5.4, -2.2, 0.0], "bonds_at_the_saddle": "C–H 1.76 Å", "log10_prefactor": 14.4}, {"step": "cyclo[CCHCCHCH]* → CHCCHCHC*", "rev-vdW-DF2": [-0.22, 1.17, 1.7, 3.8, 5.3], "r²SCAN+rVV10": [-0.28, 1.26, 0.8, 3.0, 4.6], "optB88-vdW": [-0.3, 1.1, 2.4, 4.4, 5.8], "RPBE": [-0.4, 1.12, 2.2, 4.2, 5.6], "bonds_at_the_saddle": "C–C 2.26 Å", "log10_prefactor": 14.1}, {"step": "CHCCHCHC* → CHCCH* + CHC*", "rev-vdW-DF2": [-0.33, 1.01, 3.8, 5.6, 6.8], "r²SCAN+rVV10": [-0.35, 1.05, 3.4, 5.3, 6.6], "optB88-vdW": [1.03, 3.6, 5.4, 6.7], "RPBE": [-0.15, 1.11, 2.8, 4.8, 6.2], "bonds_at_the_saddle": "C–C 1.98 Å", "log10_prefactor": 14.5}, {"step": "H2(g) → 2 H*", "note": "No minimum was found for H2*, whose pieces stand for it.", "rev-vdW-DF2": [-1.92, 0.0, 5.8, 5.7, 5.7], "r²SCAN+rVV10": [-2.09, 0.0, 5.8, 5.7, 5.7], "optB88-vdW": [-1.9, 0.0, 5.8, 5.7, 5.7], "RPBE": [-1.61, 0.0, 5.8, 5.7, 5.7]}, {"step": "CHCCH* + H* → CH2CCH*", "rev-vdW-DF2": [-0.19, 1.51, -1.5, 1.2, 3.2], "r²SCAN+rVV10": [-0.3, 1.49, -1.2, 1.5, 3.3], "optB88-vdW": [-0.27, 1.47, -1.0, 1.7, 3.5], "RPBE": [-0.26, 1.47, -1.0, 1.7, 3.5], "bonds_at_the_saddle": "C–H 1.61 Å", "log10_prefactor": 14.6}, {"step": "CH2CCH* + H* → CH3CCH*", "rev-vdW-DF2": [0.82, 1.3, -0.1, 2.3, 4.0], "r²SCAN+rVV10": [0.88, 1.35, -0.6, 1.9, 3.6], "optB88-vdW": [0.83, 1.32, -0.2, 2.2, 3.9], "RPBE": [0.74, 1.23, 0.7, 2.9, 4.5], "bonds_at_the_saddle": "C–H 1.61 Å", "log10_prefactor": 13.8}, {"step": "CH3CCH* → CH3CCH(g)", "rev-vdW-DF2": [3.53, 3.53, -19.3, -12.8, -8.3], "r²SCAN+rVV10": [3.88, 3.88, -23.0, -15.9, -10.9], "optB88-vdW": [3.49, 3.49, -18.9, -12.5, -8.0], "RPBE": [2.45, 2.45, -7.9, -3.4, -0.3], "log10_prefactor": 18.2}, {"step": "CHC* + H* → C2H2*", "rev-vdW-DF2": [-0.04, 1.26, 0.5, 2.8, 4.4], "r²SCAN+rVV10": [-0.06, 1.35, -0.5, 2.0, 3.7], "optB88-vdW": [-0.06, 1.23, 0.8, 3.0, 4.6], "RPBE": [-0.17, 1.25, 0.6, 2.9, 4.5], "bonds_at_the_saddle": "C–H 1.88 Å", "log10_prefactor": 13.8}, {"step": "C2H2* → C2H2(g)", "rev-vdW-DF2": [3.64, 3.64, -21.1, -14.5, -9.8], "r²SCAN+rVV10": [3.97, 3.97, -24.6, -17.4, -12.3], "optB88-vdW": [3.6, 3.6, -20.7, -14.1, -9.5], "RPBE": [2.92, 2.92, -13.5, -8.1, -4.4], "log10_prefactor": 17.5}, {"step": "Ta* → Ta(s)", "reaction_energy_eV": {"rev-vdW-DF2": -1.59, "r²SCAN+rVV10": -1.78, "optB88-vdW": -1.56, "RPBE": -1.72}}, {"step": "5/6 Ta(s) + N* → 1/6 Ta5N6(s)", "times": "6/5", "reaction_energy_eV": {"rev-vdW-DF2": -0.79, "r²SCAN+rVV10": -0.83, "optB88-vdW": -0.75, "RPBE": -0.48}}, {"step": "Ta5N6(s) → 5 TaN(s) + N*", "times": "1/5", "reaction_energy_eV": {"rev-vdW-DF2": -0.7, "r²SCAN+rVV10": -0.81, "optB88-vdW": -0.7, "RPBE": -0.83}}]}, {"dose": "NH3", "sum": "NH3(g) → 3/2 H2(g) + N*", "steps": [{"step": "NH3(g) → NH3*", "rev-vdW-DF2": [-1.69, 0.0, 5.3, 5.2, 5.2], "r²SCAN+rVV10": [-1.84, 0.0, 5.3, 5.2, 5.2], "optB88-vdW": [-1.72, 0.0, 5.3, 5.2, 5.2], "RPBE": [-1.22, 0.0, 5.3, 5.2, 5.2]}, {"step": "NH3* → NH2* + H*", "rev-vdW-DF2": [-1.23, 0.82, 5.1, 6.3, 7.1], "r²SCAN+rVV10": [-1.3, 0.83, 4.9, 6.1, 7.0], "optB88-vdW": [-1.26, 0.85, 4.7, 6.0, 6.9], "RPBE": [-1.04, 0.94, 3.7, 5.2, 6.2], "bonds_at_the_saddle": "N–H 1.40 Å", "log10_prefactor": 13.4}, {"step": "NH2* → NH* + H*", "rev-vdW-DF2": [-0.64, 1.0, 4.3, 5.8, 6.9], "r²SCAN+rVV10": [-0.66, 1.03, 3.9, 5.5, 6.7], "optB88-vdW": [-0.66, 1.06, 3.6, 5.3, 6.5], "RPBE": [-0.55, 1.1, 3.2, 4.9, 6.2], "bonds_at_the_saddle": "N–H 1.44 Å", "log10_prefactor": 14.6}, {"step": "NH* → H* + N*", "rev-vdW-DF2": [-0.04, 1.58, -2.6, 0.1, 2.0], "r²SCAN+rVV10": [-0.03, 1.64, -3.1, -0.3, 1.6], "optB88-vdW": [-0.07, 1.62, -3.0, -0.2, 1.8], "RPBE": [-0.02, 1.62, -2.9, -0.2, 1.8], "bonds_at_the_saddle": "N–H 1.46 Å", "log10_prefactor": 14.1}, {"step": "2 H* → H2(g)", "times": "3/2", "values": "as above"}]}]}, "competing_reactions": {"fastest_steps_of_each_reactant_and_ligand": {"TaCp(CO)4*": [{"step": "TaCp(CO)4* → Ta(CO)4* + (Cp)*", "rev-vdW-DF2": [-2.02, 0.31, 9.7, 10.3, 10.8], "r²SCAN+rVV10": [-2.11, 0.34, 9.4, 10.1, 10.5], "optB88-vdW": [-1.85, 0.33, 9.6, 10.2, 10.7], "RPBE": [-1.65, 0.39, 8.9, 9.7, 10.2], "bonds_at_the_saddle": "Ta–C 2.78 Å", "log10_prefactor": 13.1}, {"step": "TaCp(CO)4* → TaCp(CO)3* + CO*", "values": "as above"}, {"step": "TaCp(CO)4* → Ta(cyclo[CCHCHCHCH])(CO)4* + H*", "rev-vdW-DF2": [-1.45, 0.65, 7.4, 8.5, 9.2], "r²SCAN+rVV10": [-1.47, 0.75, 6.3, 7.6, 8.5], "optB88-vdW": [-1.33, 0.71, 6.7, 7.9, 8.8], "RPBE": [-1.0, 0.52, 8.8, 9.6, 10.2], "bonds_at_the_saddle": "C–H 1.40 Å", "log10_prefactor": 14.2}, {"step": "TaCp(CO)4* → TaCp(CO)4(g)", "rev-vdW-DF2": [3.77, 3.77, -20.4, -13.4, -8.4], "r²SCAN+rVV10": [4.39, 4.39, -27.1, -18.9, -13.1], "optB88-vdW": [3.9, 3.9, -21.9, -14.6, -9.5], "RPBE": [1.18, 1.18, 7.1, 9.3, 10.9], "log10_prefactor": 19.7}], "NH3*": [{"step": "NH3* + N* → NH2* + NH*", "rev-vdW-DF2": [-1.19, 0.25, 10.9, 11.1, 11.2], "r²SCAN+rVV10": [-1.27, 0.26, 10.7, 11.0, 11.1], "optB88-vdW": [-1.19, 0.29, 10.4, 10.7, 10.9], "RPBE": [-1.02, 0.39, 9.4, 9.8, 10.2], "bonds_at_the_saddle": "N–H 1.34 Å, N–H 1.34 Å", "log10_prefactor": 13.2}, {"step": "NH3* + NH* → 2 NH2*", "rev-vdW-DF2": [-0.59, 0.72, 5.4, 6.5, 7.2], "r²SCAN+rVV10": [-0.64, 0.74, 5.2, 6.3, 7.1], "optB88-vdW": [-0.6, 0.77, 4.8, 6.0, 6.9], "RPBE": [-0.49, 0.88, 3.7, 5.1, 6.1], "bonds_at_the_saddle": "N–H 1.34 Å, H–N 1.35 Å", "log10_prefactor": 12.8}, {"step": "NH3* → NH2* + H*", "values": "as above"}, {"step": "NH3* → NH3(g)", "rev-vdW-DF2": [1.69, 1.69, -1.3, 1.6, 3.6], "r²SCAN+rVV10": [1.84, 1.84, -3.0, 0.2, 2.5], "optB88-vdW": [1.72, 1.72, -1.6, 1.3, 3.4], "RPBE": [1.22, 1.22, 3.7, 5.7, 7.1], "log10_prefactor": 16.4}], "(Cp)*": [{"step": "(Cp)* → cyclo[CCHCHCHCH]* + H*", "rev-vdW-DF2": [-0.78, 0.79, 6.0, 7.3, 8.2], "r²SCAN+rVV10": [-0.8, 0.83, 5.5, 6.9, 7.9], "optB88-vdW": [-0.82, 0.78, 6.1, 7.3, 8.2], "RPBE": [-0.88, 0.81, 5.7, 7.1, 8.0], "bonds_at_the_saddle": "C–H 1.72 Å", "log10_prefactor": 14.2}], "CO*": [{"step": "CO* → C* + O*", "rev-vdW-DF2": [-1.32, 0.71, 5.7, 7.0, 7.9], "r²SCAN+rVV10": [-1.44, 0.67, 6.1, 7.4, 8.2], "optB88-vdW": [-1.43, 0.67, 6.2, 7.4, 8.3], "RPBE": [-1.41, 0.77, 5.1, 6.5, 7.5], "bonds_at_the_saddle": "C–O 2.11 Å", "log10_prefactor": 13.3}, {"step": "CO* → CO(g)", "values": "as above"}]}, "the_precursor_alone": {"about": "One dose and purge of the precursor on the clean face at 400 °C, in rev-vdW-DF2's simulation.", "gases_given_off_less_taken_up_per_nm2": {"CO(g)": 14, "TaCp(CO)4(g)": -3.6, "H2(g)": 2.3, "CO2(g)": 0.051}, "left_on_each_nm2": {"Ta(cyclo[CCHCHCHCH])*": 3.2, "CHCC*": 0.63, "C2*": 0.19, "O*": 0.19, "H*": 0.054}, "one_of_its_routes": "TaCp(CO)4(g) → Ta(cyclo[CCHCHCHCH])* + 4 CO(g) + 1/2 H2(g)", "steps": [{"step": "TaCp(CO)4(g) → TaCp(CO)4*", "values": "as above"}, {"step": "TaCp(CO)4* → Ta(CO)4* + (Cp)*", "values": "as above"}, {"step": "Ta(CO)4* → Ta(CO)3* + CO*", "rev-vdW-DF2": [-0.62, 0.35, 8.8, 9.4, 9.8], "r²SCAN+rVV10": [-0.73, 0.4, 8.2, 8.9, 9.4], "optB88-vdW": [-0.55, 0.37, 8.6, 9.2, 9.7], "RPBE": [-0.18, 0.48, 7.4, 8.2, 8.8], "bonds_at_the_saddle": "Ta–C 2.67 Å", "log10_prefactor": 12.5}, {"step": "Ta(CO)3* → Ta(CO)2* + CO*", "rev-vdW-DF2": [-0.09, 0.35, 8.7, 9.4, 9.8], "r²SCAN+rVV10": [-0.18, 0.39, 8.3, 9.0, 9.5], "optB88-vdW": [-0.05, 0.36, 8.7, 9.3, 9.8], "RPBE": [0.33, 0.44, 7.7, 8.5, 9.1], "bonds_at_the_saddle": "Ta–C 2.97 Å", "log10_prefactor": 12.4}, {"step": "Ta(CO)2* + (Cp)* → TaCp(CO)2*", "rev-vdW-DF2": [0.0, 1.12, 1.8, 4.0, 5.5], "r²SCAN+rVV10": [0.16, 1.34, -0.5, 2.0, 3.8], "optB88-vdW": [-0.1, 0.97, 3.4, 5.3, 6.6], "RPBE": [-0.74, 0.58, 7.6, 8.7, 9.5], "bonds_at_the_saddle": "Ta–C 2.64 Å", "log10_prefactor": 13.8}, {"step": "TaCp(CO)2* → TaCp(CO)* + CO*", "values": "as above"}, {"step": "TaCp(CO)* → Ta(Cp)* + CO*", "rev-vdW-DF2": [1.08, 1.4, -1.1, 1.5, 3.3], "r²SCAN+rVV10": [1.14, 1.56, -2.8, 0.1, 2.1], "optB88-vdW": [1.09, 1.36, -0.6, 1.9, 3.6], "RPBE": [1.13, 1.26, 0.4, 2.7, 4.3], "bonds_at_the_saddle": "Ta–O 2.86 Å", "log10_prefactor": 13.8}, {"step": "Ta(Cp)* → Ta(cyclo[CCHCHCHCH])* + H*", "values": "as above"}, {"step": "CO* → CO(g)", "times": "4", "values": "as above"}, {"step": "2 H* → H2(g)", "times": "1/2", "values": "as above"}]}, "by_thermodynamics": {"about": "Each reactant's most favourable overall reaction by itself or with the film, whatever its rate, among the calculated solids and this network's gases, by rev-vdW-DF2's free energy at 300 °C.", "TaCp(CO)4": {"reaction": "18/5 TaN(s) + TaCp(CO)4(g) → 4/5 Ta2O5(s) + 3/5 Ta5N6(s) + 31/4 C(s) + 5/4 CH4(g)", "electronic energy, and free energy at 200, 300 and 400 °C with each gas at 1 bar, in eV": {"rev-vdW-DF2": [-11.16, -10.56, -10.43, -10.29], "r²SCAN+rVV10": [-12.06, -11.46, -11.33, -11.19], "optB88-vdW": [-11.65, -11.06, -10.92, -10.78], "RPBE": [-8.69, -8.1, -7.96, -7.82]}, "agreement": "The functionals agree on the sign at 300 °C, where they differ by up to 3.37 eV, or 33% of its mean size."}, "H2": "none", "NH3": {"reaction": "5 TaN(s) + NH3(g) → Ta5N6(s) + 3/2 H2(g)", "electronic energy, and free energy at 200, 300 and 400 °C with each gas at 1 bar, in eV": {"rev-vdW-DF2": [-0.01, -0.57, -0.62, -0.67], "r²SCAN+rVV10": [0.12, -0.44, -0.49, -0.54], "optB88-vdW": [-0.15, -0.71, -0.76, -0.81], "RPBE": [0.42, -0.15, -0.19, -0.25]}, "agreement": "The functionals agree on the sign at 300 °C, where they differ by up to 0.57 eV, or 111% of its mean size."}}, "decomposition_in_the_gas": {"method": "Single points in Gaussian bases in our DFT code, on PBE0-D3(BJ) structures, for the single steps that a search with the learned potential OrbMol-v2 found likeliest. Saddles have transition-state theory's rates, and bonds that break without one a ceiling, from rejoining at every collision. The rates are for 10 Pa of the vapour in 100 Pa of N2, and are forward ones alone, so less is lost where the products rejoin. Surfaces, chains and routes of several steps aren't counted, and can be far faster. Against 5 measured rates of silanes' and aluminium alkyls' eliminations at high pressure, the rates were off by a mean factor of 18.1 in ωB97M-V, 19.8 in PBE0-D3(BJ) and 86.0 in r²SCAN-D4. As free-energy barriers, in ωB97M-V, 8 differences between them of over 0.2 eV (0.68 on average) were 29% off, and 100% had the right sign. So ωB97M-V missed our pass mark (tenfold, with differences under 50% off and 85% right in sign). No transition metal's rate was checked, nor the slowing at low pressure. These rates aren't in the simulation.", "TaCp(CO)4": {"fastest_at_400_°C": "TaCp(CO)4 → TaCp(CO)3 + CO", "doubts": ["Some of these results are doubtful; see the notes after them."], "log10 of a ceiling on the calculated channels' forward rate per second at 200, 300 and 400 °C": {"ωB97M-V": [-0.8, 2.6, 4.9], "PBE0-D3(BJ)": [-5.3, -1.1, 1.8], "r²SCAN-D4": [-6.6, -2.2, 0.9], "ωB97M(2)": [-4.7, -0.6, 2.2], "CCSD(T)": [-3.4, 0.5, 3.1]}, "notes_on_the_results": {"doubts": ["The fastest channel, TaCp(CO)4 → TaCp(CO)3 + CO, needs a change of spin, so its real rate may be lower by many powers of ten."]}}, "H2": {"fastest_at_400_°C": "H2 → 2 H", "log10 of a ceiling on the calculated channels' forward rate per second at 200, 300 and 400 °C": {"ωB97M-V": [-39.8, -31.6, -25.8], "PBE0-D3(BJ)": [-38.0, -30.1, -24.5], "r²SCAN-D4": [-39.4, -31.3, -25.6], "ωB97M(2)": [-39.8, -31.6, -25.8], "CCSD(T)": [-40.2, -31.9, -26.1]}}, "NH3": {"fastest_at_400_°C": "NH3 → NH2 + H", "log10 of a ceiling on the calculated channels' forward rate per second at 200, 300 and 400 °C": {"ωB97M-V": [-38.2, -29.6, -23.6], "PBE0-D3(BJ)": [-36.8, -28.6, -22.7], "r²SCAN-D4": [-36.3, -28.1, -22.3], "ωB97M(2)": [-38.4, -29.8, -23.8], "CCSD(T)": [-37.9, -29.4, -23.5]}}}}, "simulated_growth": {"about": "Simulated every 25 °C. Growth is the metal's atoms a nm² in the last cycle, and counts from 0.15. It's unlimited, as in chemical vapour deposition, if it's over 30 or if a dose of the precursor by itself still deposits over a quarter as much after 200 to 1,900 s of it, on the shared steps, which lack any traps or routes that this cycle's add. That deposit may then still be changing, by tenfold or more. What one reactant deposits otherwise is named at about that share, and etching is a net loss of the metal. Such rates assume an endless supply of gas. Self-limited growth needn't be saturated, since the cycle may clear the residues that stop a reactant by itself. A window is where growth is self-limited, the metal's share of the deposit is within 9 at.% of the film's, the precursor doesn't go on depositing with its residues, and no foreign solid is named. One is named only if it's favoured at the end of every dose (in unlimited growth, of the precursor's), among the elements and the incomplete set of compounds, nearly all binary, that were calculated. The face also has to hold over one atom a nm² of each of its foreign elements, even if only in whole ligands, so a solid may be favoured within a window too. Of several, the one that gains most for each of its atoms is named, though another may be more stable. Where the cycles swing, and no solid passes that test in all of them, one that passes it in over half of them is named. All four functionals put every checked deposition from a halide, a carbonyl or RuO4 too far uphill, by about half of its enthalpy's mean size, so a lack of growth, or etching, may be false even where they agree.", "doubt": "On a nitride the model has only some of the states through which a real cycle may run, and the metal has to lose its halogens and organic ligands before it joins the film. That can decide the outcome, so a lack of growth may be false. As the precursor lands, a ligand already lets go of much of its hold on the metal, so its binding includes that, and its first barriers aren't those of the whole molecule. Whether a search finds such a form is partly chance, and can make similar precursors' binding differ by over 2 eV. The precursor's carbon has no sink in the model's main runs, so any that stays shuts the face, and limits the growth by assumption. A lack of deposition by the precursor alone, or a window's upper end, is therefore no sign that it's stable. In the other limit, if its carbon can also become graphite with no barrier, which may be too easy, the precursor alone first goes on depositing at 600 °C in rev-vdW-DF2. Only bare C atoms and chains become graphite, so any other fragments can jam the face, and delay that by over 100 K. In rev-vdW-DF2 at 375 to 400 °C a dose converts or removes nearly all of the main solid in the one layer within reach, so with a deeper reach it might go on.", "rev-vdW-DF2": {"outcomes": {"50 °C": "no growth of TaN, with solid C favoured", "75 °C": "no growth of TaN, with solid Ta2O5 favoured", "100 °C": "no growth of TaN, with solid C favoured", "125 to 350 °C": "no growth of TaN", "375 to 475 °C": "no growth of TaN; a dose converts or removes nearly all of the main solid within reach, so the amounts may depend on that assumed depth", "500 °C": "self-limited growth; a dose converts or removes nearly all of the main solid within reach, so the amounts may depend on that assumed depth", "525 °C": "self-limited growth, with solid C favoured; a dose converts or removes nearly all of the main solid within reach, so the amounts may depend on that assumed depth", "550 to 650 °C": "self-limited growth; a dose converts or removes nearly all of the main solid within reach, so the amounts may depend on that assumed depth"}, "°C": [100, 150, 200, 250, 300, 350, 400], "Ta in a cycle": [0, 0, 0, 0, 0, 0, 0], "N in a cycle": [0, 0, 0, 0, 0, 0, 0], "Ta from the precursor alone, with no sink for its carbon": [0, 0, 0, 0, 0, 0, 0], "Ta from the precursor alone, if its residues can form solids, and its carbon graphite, with no barrier": [0, 0, 0, 0, 0.0087, 0, 0], "C left in broken ligands by its first dose": [0.2, 1.2, 2.3, 2.4, 3.3, 13, 18], "at_400_°C_where_the_cycles_give_no_growth": {"left_on_each_nm2": {"Ta(cyclo[CCHCHCHCH])*": 4.0, "N*": 3.6, "TaCpN*": 0.087, "H*": 0.068}, "most_limiting_step": "Ta(cyclo[CCHCHCHCH])* → Ta* + cyclo[CCHCHCHCH]*, in the dose and purge of H2. Its barrier on the bare face is 2.51 eV. Made ten times faster both ways, it raises the growth a few cycles later from 0.0016 to 0.016, the most of 35 tried that pile up no residue. Over the last 20 of 200 more cycles the mean growth is 0.016 with that haste, and 0.0016 without. It makes a bare adatom, which real growth may not need."}}, "r²SCAN+rVV10": {"outcomes": {"50 to 100 °C": "no growth of TaN, with solid C favoured", "125 to 375 °C": "no growth of TaN", "400 to 500 °C": "no growth of TaN; a dose converts or removes nearly all of the main solid within reach, so the amounts may depend on that assumed depth", "525 to 650 °C": "self-limited growth; a dose converts or removes nearly all of the main solid within reach, so the amounts may depend on that assumed depth"}, "°C": [100, 150, 200, 250, 300, 350, 400], "Ta in a cycle": [0, 0, 0, 0, 0, 0, 0], "N in a cycle": [0.033, 0, 0, 0, 0, 0, 0], "Ta from the precursor alone, with no sink for its carbon": [0, 0, 0, 0, 0, 0, 0], "Ta from the precursor alone, if its residues can form solids, and its carbon graphite, with no barrier": [0, 0, 0, 0, 0, 0, 0], "C left in broken ligands by its first dose": [0.32, 1.4, 2.6, 2.8, 2.3, 6.4, 16], "at_400_°C_where_the_cycles_give_no_growth": {"left_on_each_nm2": {"N*": 3.6, "Ta(cyclo[CCHCHCHCH])*": 3.5, "H*": 0.78, "TaCpN*": 0.43}, "most_limiting_step": "Ta(cyclo[CCHCHCHCH])* → Ta* + cyclo[CCHCHCHCH]*, in the dose and purge of H2. Its barrier on the bare face is 2.64 eV. Made ten times faster both ways, it raises the growth a few cycles later from 0.00014 to 0.0013, the most of 1 tried that pile up no residue. Over the last 20 of 200 more cycles the mean growth is 0.0014 with that haste, and 0.00015 without. It makes a bare adatom, which real growth may not need."}}, "optB88-vdW": {"outcomes": {"50 to 100 °C": "no growth of TaN, with solid C favoured", "125 to 150 °C": "no growth of TaN", "175 °C": "no growth of TaN, with solid Ta2O5 favoured", "200 to 400 °C": "no growth of TaN", "425 °C": "no growth of TaN; a dose converts or removes nearly all of the main solid within reach, so the amounts may depend on that assumed depth", "450 °C": "self-limited growth, with solid C favoured; a dose converts or removes nearly all of the main solid within reach, so the amounts may depend on that assumed depth", "475 °C": "self-limited growth; a dose converts or removes nearly all of the main solid within reach, so the amounts may depend on that assumed depth", "500 °C": "self-limited growth, with solid C favoured; a dose converts or removes nearly all of the main solid within reach, so the amounts may depend on that assumed depth", "525 to 650 °C": "self-limited growth; a dose converts or removes nearly all of the main solid within reach, so the amounts may depend on that assumed depth"}, "°C": [100, 150, 200, 250, 300, 350, 400], "Ta in a cycle": [0, 0, 0, 0, 0, 0, 0.0086], "N in a cycle": [0, 0, 0, 0, 0, 0, 0.013], "Ta from the precursor alone, with no sink for its carbon": [0, 0, 0, 0, 0, 0, 0], "Ta from the precursor alone, if its residues can form solids, and its carbon graphite, with no barrier": [0, 0, 0, 0, 0, 0, 0], "still_changing_in_the_last_cycle": "75 °C", "C left in broken ligands by its first dose": [0.45, 1.4, 2.0, 2.2, 6.6, 18, 20], "at_400_°C_where_the_cycles_give_no_growth": {"left_on_each_nm2": {"N*": 3.6, "Ta(cyclo[CCHCHCHCH])*": 3.3, "TaCpN*": 0.59}, "most_limiting_step": "Ta(cyclo[CCHCHCHCH])* → Ta* + cyclo[CCHCHCHCH]*, in the dose and purge of H2. Its barrier on the bare face is 2.40 eV. Made ten times faster both ways, it raises the growth a few cycles later from 0.0086 to 0.053, the most of 33 tried that pile up no residue. Over the last 20 of 200 more cycles the mean growth is 0.044 with that haste, and 0.0086 without. It makes a bare adatom, which real growth may not need."}}, "RPBE": {"outcomes": {"50 °C": "no growth of TaN, with solid TaC favoured", "75 to 100 °C": "no growth of TaN, with solid C favoured", "125 to 500 °C": "no growth of TaN", "525 °C": "no growth of TaN; a dose converts or removes nearly all of the main solid within reach, so the amounts may depend on that assumed depth", "550 to 650 °C": "self-limited growth; a dose converts or removes nearly all of the main solid within reach, so the amounts may depend on that assumed depth"}, "°C": [100, 150, 200, 250, 300, 350, 400], "Ta in a cycle": [0, 0, 0, 0, 0, 0, 0], "N in a cycle": [0, 0.018, 0, 0, 0, 0, 0], "Ta from the precursor alone, with no sink for its carbon": [0, 0, 0, 0, 0, 0, 0], "Ta from the precursor alone, if its residues can form solids, and its carbon graphite, with no barrier": [0, 0, 0, 0, 0, 0, 0], "still_changing_in_the_last_cycle": "525 °C", "C left in broken ligands by its first dose": [0.47, 1.4, 4.5, 7.9, 9.7, 9.6], "at_400_°C_where_the_cycles_give_no_growth": {"left_on_each_nm2": {"N*": 3.6, "TaCpN*": 2.7, "O*": 0.31}, "most_limiting_step": "The face is still slowly filling with C, of which the doses remove less than they bring."}}, "rev-vdW-DF2, if every adsorbate crowds every other": {"50 to 175 °C": "no growth of TaN, with solid C favoured", "200 °C": "no growth of TaN, with solid Ta2O5 favoured", "225 °C": "no growth of TaN", "250 °C": "no growth of TaN, with solid C favoured", "275 to 500 °C": "no growth of TaN", "525 °C": "no growth of TaN, with solid C favoured; a dose converts or removes nearly all of the main solid within reach, so the amounts may depend on that assumed depth", "550 to 575 °C": "self-limited growth, with solid C favoured; a dose converts or removes nearly all of the main solid within reach, so the amounts may depend on that assumed depth", "600 to 650 °C": "self-limited growth; a dose converts or removes nearly all of the main solid within reach, so the amounts may depend on that assumed depth"}}, "one_simulated_cycle": {"about": "Cycle 8 of rev-vdW-DF2's simulation at 500 °C, on each nm². Only the largest amounts are given.", "doses": [{"dose": "TaCp(CO)4", "gases_given_off_less_taken_up": {"CO(g)": 1.6, "H2(g)": 0.42, "TaCp(CO)4(g)": -0.4, "N2(g)": 0.04}, "left_after_its_purge": {"Ta(cyclo[CCHCHCHCH])*": 3.8, "N*": 3.4, "CHCC*": 0.19, "C2*": 0.18}, "change_in_solids": {"TaN(s)": 0.21}}, {"dose": "H2", "gases_given_off_less_taken_up": {"H2(g)": -0.4, "C2H2(g)": 0.28, "N2(g)": 0.019}, "left_after_its_purge": {"Ta(cyclo[CCHCHCHCH])*": 3.7, "N*": 3.2, "CHCC*": 0.11, "C2*": 0.059}, "change_in_solids": {"TaN(s)": 0.17}}, {"dose": "NH3", "gases_given_off_less_taken_up": {"H2(g)": 430000, "NH3(g)": -280000, "N2(g)": 140000, "CH3CCH(g)": 0.11, "C2H2(g)": 0.065, "CpH(g)": 0.051}, "left_after_its_purge": {"N*": 3.6, "Ta(cyclo[CCHCHCHCH])*": 3.5, "C2*": 0.052, "CHCC*": 0.052}, "change_in_solids": {}}]}, "simulated_window_up_to_400_°C": {"rev-vdW-DF2": "none", "r²SCAN+rVV10": "none", "optB88-vdW": "none", "RPBE": "none", "agreement": "No functional has one.", "rev-vdW-DF2, if every adsorbate crowds every other": "none", "solids_within_a_cycle": "At 500 °C rev-vdW-DF2 favours solid C after TaCp(CO)4, by 0.65 eV an atom; and TaC after H2, by 0.20 eV an atom; and C after NH3, by 0.66 eV an atom. The model keeps such atoms on top, for another dose to remove, so a real film may be less pure, or that solid."}}